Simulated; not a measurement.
{"formula": "Ti4Ir2Cu3", "space_group": "P-3m1", "property": "electric field gradients and quadrupole couplings", "method": {"name": "r²SCAN", "program": "dft", "known_error": "These runs use the DFT code's usual PAW data, as the ground state did."}, "notes": ["The gradients are for atoms at rest. Vzz is the tensor's principal value of largest size. A coupling is the size of eQVzz/h, for the isotope's tabulated quadrupole moment Q (Stone, IAEA, INDC(NDS)-0833, 2021). A site's number counts its element's sites in the structure's order.", "Spin–orbit coupling is left out, which can move the gradients at and beside Ir. In our tests it moved some heavy elements' by next to nothing, and Bi's in Bi₂Se₃ by over half.", "The gradients are those of the magnetic state, whose order, uneven filling of the orbitals or slight distortion can give a site a gradient or an asymmetry that the structure's symmetry forbids. Where it makes a site's atoms differ, the largest is given. An NQR line leaves out the hyperfine field of that order, which would split it.", "The remaining notes are on the crystal's structure and ground state.", "r²SCAN can give a metal moments that are too large, or that the real one lacks, and can choose the wrong order."], "caution": "The crystal's structure or ground state is in some doubt; see the notes after the results.", "structure": {"cell": {"a": 4.284, "c": 8.172}, "sites": [["Ti", "2c", 0, 0, 0.337], ["Ti", "2d", "1/3", "2/3", 0.1129], ["Ir", "2d", "1/3", "2/3", 0.7961], ["Cu", "1a", 0, 0, 0], ["Cu", "2d", "1/3", "2/3", 0.4676]], "relaxed_in": "r²SCAN", "starting_structure": "a calculated one from the Alexandria database"}, "values": {"sites": {"Ti1": {"Vzz_1e21_V_per_m2": -1.69, "asymmetry": 0.06, "isotope": "49Ti", "quadrupole_coupling_size_MHz": 10.1, "highest_NQR_line_MHz": 2.16}, "Ti2": {"Vzz_1e21_V_per_m2": 0.15, "asymmetry": 0.09, "isotope": "49Ti", "quadrupole_coupling_size_MHz": 0.895, "highest_NQR_line_MHz": 0.192}, "Ir": {"Vzz_1e21_V_per_m2": 6.24, "asymmetry": 0.07, "Vzz_axis": "along c (along its bonds to Cu and Ti)", "isotope": "191Ir", "quadrupole_coupling_size_MHz": 123, "highest_NQR_line_MHz": 61.6}, "Cu1": {"Vzz_1e21_V_per_m2": -0.66, "asymmetry": 0.08, "isotope": "63Cu", "quadrupole_coupling_size_MHz": 3.54, "highest_NQR_line_MHz": 1.77}, "Cu2": {"Vzz_1e21_V_per_m2": -1.34, "asymmetry": 0.04, "isotope": "63Cu", "quadrupole_coupling_size_MHz": 7.13, "highest_NQR_line_MHz": 3.57}}}, "ground_state": {"method": "r²SCAN", "program": "dft", "energy_above_hull_meV_per_atom": 67, "magnetic_order": "antiferromagnetic"}, "notes_on_the_results": {"notes": ["By Löwdin's projections in the DFT code, Ir's d orbitals hold 8.02 electrons, and dxy + dx²−y² − (dxz + dyz)/2 − dz² is −0.01, with z along the axis of Vzz. These counts move charge from anions to cations, so they compare only between sites with like neighbours, and to about 0.03 electron. A positive imbalance makes Vzz more positive, but uneven p orbitals, which aren't counted, often outweigh it.", "The gradient at Ir is less sure than the known error says.", "At Ti1, Ti2, Cu1 and Cu2, a coarser mesh of k-points may change the gradient by up to a quarter, or by 0.04 × 10²¹ V/m² where it is small.", "The remaining notes are on the crystal's structure and ground state.", "The crystal's relaxation moved far from the starting structure.", "The crystal's relaxation began in space group C2/m with 9 atoms in the primitive cell, and ended within 0.03 Å of the higher symmetry of space group P-3m1."]}, "run_times": {"this_property": ["r²SCAN single point with electric field gradients (18 atoms, 800 k-points, spin-polarised): 3.6 min on 16 vCPUs (Intel Xeon).", "r²SCAN single point with electric field gradients on a coarser k-mesh as a check (18 atoms, 405 k-points, spin-polarised): 3.4 min on 16 vCPUs (Intel Xeon).", "r²SCAN single point (18 atoms, 384 k-points, spin-polarised): 73 s on 16 vCPUs (AMD EPYC).", "Together these used 2.2 vCPU-hours."]}}